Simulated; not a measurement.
{"formula": "FeO(OH)", "space_group": "Cmc2_1", "property": "spontaneous polarisation and its reversal", "method": {"name": "r²SCAN+U+rVV10 (U = 2.5 eV on Fe), by the Berry phase along a path from a relaxed non-polar structure, at 0 K", "program": "The DFT code, with our own scripts for that structure, the path, the branch and the barrier", "known_error": "In our only test against measurement of a route that moves protons, the tilting of thiourea's molecules, the polarisation was 1.9 times the measured one, and in ice a route that passes them between molecules gave one opposite to the molecules' own dipoles."}, "notes": ["The polarisation is the change from the reference, a non-polar structure halfway to the reversed crystal, on the one branch that the Berry phase follows over 6 points of a path from there to the crystal, which are interpolated and not relaxed. It is the charge that this route carries, and one that moves other atoms, or turns whole molecules, can give another size or the opposite sign.", "Protons move on this route. One that turns whole molecules or groups right over isn't tried, and may be far easier, with a polarisation of another size or the opposite sign.", "The reference was relaxed with its symmetry held, and is given with its own axes, origin and order of sites.", "The reference is the top of the path. Another route could be easier.", "The ideal field comes from the path's steepest slope of the energy against the polarisation, with the whole crystal turning over at once. Real crystals switch at far lower fields, by moving the walls between domains, if they don't break down first.", "References were sought only in the cell of the crystal's magnetic order. An antipolar order that needs a larger cell wasn't tried, and could lie far lower, even below the crystal.", "The remaining notes are on the crystal's structure and ground state.", "A real form can lie above another if it is made at high pressure or temperature. DFT can also misrank two forms, as r²SCAN puts rutile above anatase, and hcp Co above bcc.", "In our tests on oxides, the gap in r²SCAN with a U missed measured ones by 0.5 eV on average, and was about as often too wide as too narrow.", "r²SCAN+U+rVV10 can choose the wrong magnetic order, or give one to a crystal that really has none."], "caution": "Some of these results are doubtful; see the notes after them.", "values": {"spontaneous_polarisation_μC_per_cm2": 21.9, "switching_barrier_upper_bound_meV_per_atom": 30.0, "polar_well_depth_upper_bound_meV_per_atom": 30.0, "ideal_switching_field_upper_bound_MV_per_cm": 36.9, "its_components_along_the_axes_μC_per_cm2": {"c": 21.9}, "quanta_between_branches_μC_per_cm2": {"c": 84.4}, "shifts_along_the_polarisation_Å": {"Fe": -0.01, "O1": -0.01, "O2": 0.01, "H": 0.23}, "reference_band_gap_eV": 2.26, "reference_energy_above_the_crystal_meV_per_atom": 30.0, "reference_structure": {"space_group": "C2/m", "cell": {"a": 11.818, "b": 3.056, "c": 3.866, "beta": 90.21}, "sites": [["Fe", "4i", 0.3274, 0, 0.2483], ["O", "4i", 0.0611, 0, 0.7506], ["O", "4i", 0.2934, 0, 0.7478], ["H", "2a", 0, 0, 0], ["H", "2c", 0, 0, 0.5]]}}, "structure": {"cell": {"a": 3.063, "b": 12.39, "c": 3.882}, "sites": [["Fe", "4a", 0, 0.1765, 0], ["O", "4a", 0, 0.2093, 0.4994], ["O", "4a", 0, 0.429, 0.5034], ["H", "4a", 0, 0.4821, 0.3098]], "relaxed_in": "r²SCAN+U+rVV10 (U = 2.5 eV on Fe)", "starting_structure": "a measured one from the Crystallography Open Database"}, "ground_state": {"method": "r²SCAN+U+rVV10", "program": "dft", "energy_above_hull_meV_per_atom": 31, "magnetic_order": "antiferromagnetic"}, "notes_on_the_results": {"notes": ["The shifts of the crystal's sites run from the reference to the crystal, and are measured from the mean of the O atoms. The largest shift in any direction is 0.32 Å, of H.", "The path has a gap at every point that was calculated.", "The search went on to far references, which take a large shear, or a shift of over 1.2 Å for some atom or 0.56 Å as a root mean square, but any that DFT was given couldn't be relaxed, or changed too far as it relaxed.", "The remaining notes are on the crystal's structure and ground state.", "An atom of Fe has a shortest bond of 1.98 Å, against 1.81 in the starting structure. So it may have ended in a higher spin state than the real crystal's, and then the structure, moments and gap aren't the real one's.", "The crystal lies 31 meV per atom above another structure of this formula, a measured one (COD 2211652) in space group Pnma."]}, "run_times": {"this_property": ["r²SCAN+U+rVV10 relaxation, 5 runs (16 atoms, spin-polarised): from 10 s (144 k-points, 2 steps) to 15 s (80 k-points, 6 steps) on 16 vCPUs, summing to 62 s.", "r²SCAN+U+rVV10 single point, 3 runs (16 atoms, spin-polarised): from 10 s (288 k-points) to 14 s (280 k-points) on 16 vCPUs (AMD EPYC), summing to 36 s.", "r²SCAN+U+rVV10 single point with band energies, 2 runs (16 atoms, 288 k-points, spin-polarised): 9 s (bands at 26 k-points) and 14 s (bands at 140 k-points) on 16 vCPUs (AMD EPYC).", "r²SCAN+U+rVV10 single point with Berry-phase polarisation, 6 runs (16 atoms, 256 k-points, spin-polarised): 8 to 36 s each on 16 vCPUs, summing to 96 s.", "The learned potential PET-OMat, screening of polarisation-switching paths (16 atoms, 2 paths): 17 s on 4 vCPUs (Intel Xeon).", "r²SCAN+U+rVV10 relaxation, unconverged, 2 runs (16 atoms, 72 k-points, spin-polarised, 30 steps): 48 s to 1.7 min each on 16 vCPUs.", "Together these used 99 vCPU-minutes."]}}